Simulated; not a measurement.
{"formula": "Ba2LuRuO6", "space_group": "Fm-3m", "property": "electronic permittivity and Born charges", "method": {"name": "HSE06 perturbation theory, with the ions held, on the structure from r²SCAN, in its magnetic order and averaged over that order's domains", "program": "dft", "known_error": "In our tests of HSE06 on 15 magnetic insulators, beside four in which it gave no value or didn't finish, the electronic permittivity was typically 6% from the measured one, and no crystal's mean error was much over 10%, except in two compounds of Eu, whose values were 20 and 51% too high, but no tested crystal had a moment on a 4d or 5d metal."}, "notes": ["The indices and the reflectance, at normal incidence, hold well below the gap and above the vibrations, and the polarisability is by Clausius and Mossotti's relation.", "Tensors have x along a and y in the plane of a and b, and a Born tensor is that of the atom at its site's listed position, with a row for each direction of the field.", "The structure's stability wasn't tested in HSE06.", "The remaining notes are on the crystal's structure and ground state.", "r²SCAN can choose the wrong magnetic order, or give one to a crystal that really has none."], "caution": "Some of these results are doubtful; see the notes after them.", "structure": {"cell": {"a": 8.281}, "sites": [["Ba", "8c", 0.25, 0.25, 0.25], ["Lu", "4a", 0, 0, 0], ["Ru", "4b", 0.5, 0.5, 0.5], ["O", "24e", 0.2633, 0, 0]], "relaxed_in": "r²SCAN", "starting_structure": "a measured one from the Crystallography Open Database"}, "values": {"electronic_permittivity": 5.12, "refractive_index": 2.26, "principal_refractive_indices": [2.264, 2.264, 2.264], "birefringence": 0.0, "reflectance_below_the_gap": 0.15, "electronic_polarisability_Å3_per_formula_unit": 19.6, "electronic_permittivity_tensor": [[5.12, 0, 0], [0, 5.12, 0], [0, 0, 5.12]], "born_charges_e": [{"site": "Ba", "mean": 2.74}, {"site": "Lu", "mean": 5.36}, {"site": "Ru", "mean": 6.1}, {"site": "O", "mean": -2.82, "tensor": [[-4.83, 0, 0], [0, -1.82, 0], [0, 0, -1.82]]}]}, "ground_state": {"method": "r²SCAN", "program": "dft", "energy_above_hull_meV_per_atom": 0, "magnetic_order": "antiferromagnetic"}, "notes_on_the_results": {"notes": ["Where the gap without exact exchange is narrow or closed, as it is here, HSE06's electronic permittivity can be far off.", "The remaining notes are on the crystal's structure and ground state.", "Without a U, the gap in r²SCAN of a compound with moments on an open d shell can be several times too narrow.", "The ground state leaves out spin–orbit coupling, which is strong on Ru, and can change or remove the moments, and with them the order and any gap."]}, "run_times": {"this_property": ["HSE06 single point (20 atoms, 36 k-points, spin-polarised): 26 s on 16 vCPUs (AMD EPYC).", "HSE06 DFPT permittivity and Born charges with their ground state (20 atoms, 36 k-points, further k-points of its own for the field's response, spin-polarised): 4.7 min on 32 vCPUs (AMD EPYC).", "Together these used 2.6 vCPU-hours."]}}